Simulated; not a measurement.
{"formula": "Rb4IBr3", "space_group": "Cmmm", "property": "electric field gradients and quadrupole couplings", "method": {"name": "r²SCAN+rVV10", "program": "dft", "known_error": "In our tests on 74 crystals, 83 quadrupole couplings of various elements lay typically 10% from the measured ones, and within 25% four times in five, though small ones can be far off."}, "notes": ["The gradients are for atoms at rest. Vzz is the tensor's principal value of largest size. A coupling is the size of eQVzz/h, for the isotope's tabulated quadrupole moment Q (Stone, IAEA, INDC(NDS)-0833, 2021). A site's number counts its element's sites in the structure's order.", "Spin–orbit coupling is left out, which can move the gradients at and beside I. In our tests it moved some heavy elements' by next to nothing, and Bi's in Bi₂Se₃ by over half.", "The remaining notes are on the crystal's structure and ground state.", "The gap of a halide in r²SCAN+rVV10 is typically 25 to 35% too narrow, by our tests.", "With spin–orbit coupling a gap in r²SCAN+rVV10 is usually too narrow, so it needn't be nearer the real one than the gap without."], "caution": "Some of these results are doubtful; see the notes after them.", "structure": {"cell": {"a": 9.853, "b": 13.933, "c": 4.925}, "sites": [["Rb", "4g", 0.2379, 0, 0], ["Rb", "4j", 0, 0.2442, 0.5], ["I", "2c", 0.5, 0, 0.5], ["Br", "2d", 0, 0, 0.5], ["Br", "4e", 0.25, 0.25, 0]], "relaxed_in": "r²SCAN+rVV10", "starting_structure": "a calculated one from the Alexandria database"}, "values": {"sites": {"Rb1": {"Vzz_1e21_V_per_m2": 0.53, "asymmetry": 0.33, "isotope": "87Rb", "quadrupole_coupling_size_MHz": 1.7, "highest_NQR_line_MHz": 0.864}, "Rb2": {"Vzz_1e21_V_per_m2": -0.51, "asymmetry": 0.09, "isotope": "87Rb", "quadrupole_coupling_size_MHz": 1.64, "highest_NQR_line_MHz": 0.823}, "I": {"Vzz_1e21_V_per_m2": -1.2, "asymmetry": 0.98, "isotope": "127I", "quadrupole_coupling_size_MHz": 20.0, "highest_NQR_line_MHz": 5.32}, "Br1": {"Vzz_1e21_V_per_m2": -0.69, "asymmetry": 0.9, "Vzz_axis": "along a", "isotope": "79Br", "quadrupole_coupling_size_MHz": 5.13, "highest_NQR_line_MHz": 2.89}, "Br2": {"Vzz_1e21_V_per_m2": 1.05, "asymmetry": 0.95, "Vzz_axis": "at 43° to its shortest bond (to Rb)", "isotope": "79Br", "quadrupole_coupling_size_MHz": 7.81, "highest_NQR_line_MHz": 4.46}}}, "ground_state": {"method": "r²SCAN+rVV10", "program": "dft", "energy_above_hull_meV_per_atom": 10, "magnetic_order": "none"}, "notes_on_the_results": {"notes": ["By Löwdin's projections, Br1's p orbital along the axis of Vzz holds 1.94 electrons, and the two across it 1.93 each on average; Br2's p orbital along the axis of Vzz holds 1.93 electrons, and the two across it 1.93 each on average. These counts move charge from anions to cations, so they compare only between sites with like neighbours, and to about 0.03 electron. In our tests an imbalance of under 0.2 electron followed the gradient poorly.", "Where the asymmetry is near 1, Vzz's sign and axis say little."]}, "run_times": {"this_property": ["r²SCAN+rVV10 single point with electric field gradients (8 atoms, 120 k-points): 18 s on 4 vCPUs (Intel Xeon).", "r²SCAN+rVV10 single point (8 atoms, 120 k-points): 23 s on 4 vCPUs (Intel Xeon).", "Together these used 2.7 vCPU-minutes."]}}